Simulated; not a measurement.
{"formula": "CrRh4CuAl2", "space_group": "P4/mmm", "property": "Bader charges", "method": {"name": "r²SCAN, with Bader's analysis of the density", "program": "our DFT code", "known_error": "In our tests on over 100 crystals, our DFT code's and VASP's mean charges of an element differed by 0.01 e in the median, and by about 0.3 e at most, in perchlorates, where our DFT code's match a calculation with all the electrons."}, "notes": ["Sites are numbered by element in the order of the structure's list, and are given only where an element's atoms differ by 0.05 e or more.", "A Bader charge is not an oxidation state: in a salt it's usually smaller, and in an alloy it also counts how the atoms share the space.", "Our own script averages the atoms' charges, and gives any maximum of the density on a bond between two like atoms of a non-metal or metalloid to those atoms.", "Electrons between the atoms, as in an electride, count as an atom's unless the density has a maximum there.", "The remaining notes are on the crystal's structure and ground state.", "r²SCAN puts the magnetic metals Cr, Fe and Co too low in energy beside many of their compounds, so one that has been made can seem unstable, most of all where that element is among its competing phases.", "r²SCAN can give a metal moments that are too large, or that the real one lacks, and can choose the wrong order."], "structure": {"cell": {"a": 4.194, "c": 5.99}, "sites": [["Cr", "1a", 0, 0, 0], ["Rh", "4i", 0, 0.5, 0.2491], ["Cu", "1d", 0.5, 0.5, 0.5], ["Al", "1b", 0, 0, 0.5], ["Al", "1c", 0.5, 0.5, 0]], "relaxed_in": "r²SCAN", "starting_structure": "a calculated one from the Open Quantum Materials Database"}, "values": {"mean_charges_e": {"Cr": 1.0, "Rh": -1.28, "Cu": 0.16, "Al": 1.98}, "charges_of_unlike_sites_e": {"Al1": 1.93, "Al2": 2.02}, "mean_basin_volumes_Å3": {"Cr": 9.5, "Rh": 18.6, "Cu": 10.5, "Al": 5.5}}, "ground_state": {"method": "r²SCAN", "program": "our DFT code", "energy_above_hull_meV_per_atom": 13, "magnetic_order": "antiferromagnetic"}, "run_times": {"this_property": ["Our DFT code, r²SCAN single point with Bader charges (16 atoms, 420 k-points, spin-polarised): 36 s on 16 vCPUs (AMD EPYC)."]}}